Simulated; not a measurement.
{"formula": "Rb2CoMnCl6", "space_group": "R-3m", "property": "band gap", "method": {"name": "HSE06, without phonons or spin–orbit coupling", "program": "dft", "known_error": "In our tests on 44 magnetic insulators of 3d metals, HSE06 missed the measured gap, mostly an edge of absorption, by 0.7 eV on average, and was usually too wide."}, "notes": ["The least direct gap is taken within one spin.", "Excitations within a partly filled d shell can absorb light far below this gap.", "Coordinates of k are in the reciprocal axes of the conventional cell.", "The remaining notes are on the crystal's structure and ground state.", "r²SCAN+U can choose the wrong magnetic order, or give one to a crystal that really has none.", "With a U, an order of the d orbitals can distort a crystal far more than it really does."], "structure": {"cell": {"a": 7.066, "c": 17.243}, "sites": [["Rb", "6c", 0, 0, 0.2499], ["Co", "3a", 0, 0, 0], ["Mn", "3b", 0, 0, 0.5], ["Cl", "18h", 0.1648, 0.8352, 0.0819]], "relaxed_in": "r²SCAN+U (U = 2.3 eV on Co and 1.7 eV on Mn)", "starting_structure": "a calculated one from the Open Quantum Materials Database"}, "values": {"band_gap_eV": 4.08, "gap_type": "indirect", "valence_top_at": "zone-boundary point k = (0.5, 0, 0.5)", "conduction_bottom_at": "Γ", "least_direct_gap_eV": 4.13, "least_direct_gap_at": "zone-boundary point k = (0, 0, 1.5)", "sizes_of_the_largest_moments_within_atomic_spheres_μB": {"Mn": 4.46, "Co": 2.67}}, "ground_state": {"method": "r²SCAN+U", "program": "dft", "energy_above_hull_meV_per_atom": 8, "band_gap_eV": 3.09, "magnetic_order": "ferrimagnetic"}, "notes_on_the_results": {"notes": ["Both edges belong to the majority spin.", "The remaining notes are on the crystal's structure and ground state.", "The crystal's structure is within 0.1 Å of space group Fm-3m.", "The crystal's relaxation began in space group Fm-3m with 10 atoms in the primitive cell, and didn't keep that symmetry."]}, "run_times": {"this_property": ["HSE06 single point with band energies (10 atoms, 3×3×3 k-mesh, bands at 3 k-points, spin-polarised): 21 s on 16 vCPUs (Intel Xeon)."]}}